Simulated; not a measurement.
{"formula": "La4Pd10In21", "space_group": "C2/m", "property": "surface energy and work function", "of": {"face": "(2 0 -1)", "termination": "In, with In at 0.16 Å and La at 0.32 Å beneath it as cut"}, "method": {"name": "r²SCAN on a slab", "program": "dft", "known_error": "In our r²SCAN tests, work functions were 0.2 eV too low on average and up to 0.7 (37 faces of 16 crystals), and five elements' mean surface energies within 21% of measurement; compounds' are untested."}, "notes": ["The surface stress is rough: in our test on one face of a metal, it went from 0.8 to 1.9 N/m with the mesh and the thickness.", "The cut breaks 12.2 La–In (3.36 to 3.44 Å), 10.7 In–In (2.99 to 3.26 Å), 9.2 Pd–In (2.81 to 2.83 Å) and 6.1 La–Pd (3.46 Å) bonds per nm², for the two new faces together.", "The slab is bare and stoichiometric. A learned potential (PET-OMat) chose its cut and starting positions, from which r²SCAN relaxed it. A reconstruction may have been missed, and no other thickness was tried."], "values": {"surface_energy_J_per_m2": 1.01, "work_function_eV": 3.74, "tensile_surface_stress_averaged_over_directions_N_per_m": 0.8, "outer_atoms_move_out_from_slab_middle_A": {"In": -0.09}}, "structure": {"cell": {"a": 23.424, "b": 4.557, "c": 17.355, "beta": 124.7}, "sites": [["La", "4i", 0.2708, 0, 0.6748], ["La", "4i", 0.3784, 0, 0.1676], ["Pd", "4i", 0.005, 0, 0.6867], ["Pd", "4i", 0.154, 0, 0.3884], ["Pd", "4i", 0.2502, 0, 0.8847], ["Pd", "4i", 0.366, 0, 0.3961], ["Pd", "4i", 0.4755, 0, 0.8899], ["In", "2a", 0, 0, 0], ["In", "4i", 0.0416, 0, 0.8685], ["In", "4i", 0.1013, 0, 0.4965], ["In", "4i", 0.1146, 0, 0.204], ["In", "4i", 0.1288, 0, 0.6957], ["In", "4i", 0.2018, 0, 0.0015], ["In", "4i", 0.2502, 0, 0.2066], ["In", "4i", 0.3, 0, 0.4971], ["In", "4i", 0.3843, 0, 0.9482], ["In", "4i", 0.4355, 0, 0.7037], ["In", "4i", 0.4917, 0, 0.408]], "relaxed_in": "r²SCAN", "starting_structure": "a measured one from the Crystallography Open Database", "slab": {"atoms": 35, "thickness_A": 11.6, "surface_cell": {"a": 4.56, "b": 14.56, "gamma": 81.0}}}, "ground_state": {"method": "r²SCAN", "program": "dft", "energy_above_hull_meV_per_atom": 0, "magnetic_order": "none"}, "run_times": {"this_property": ["The learned potential PET-OMat, first guess at the structure, which DFT may not use (35 atoms): 11 s on 4 vCPUs (Intel Xeon).", "The learned potential PET-OMat, screening and relaxations of candidate slabs, 4 runs: from 77 s (at most 112 atoms, 1 face) to 6.0 min (at most 112 atoms, 12 faces) on 16 vCPUs, summing to 11 min.", "r²SCAN relaxation in a fixed cell, 4 runs (cell with vacuum): from 56 s (35 atoms, 24 k-points, 5 steps) to 4.5 min (70 atoms, 16 k-points, 9 steps) on 16 vCPUs (AMD EPYC), summing to 12 min.", "r²SCAN single point, 8 runs: from 48 s (35 atoms, 48 k-points, cell with vacuum) to 5.0 min (35 atoms, 288 k-points) on 16 vCPUs (AMD EPYC), summing to 20 min.", "Together these used 11 vCPU-hours.", "These runs were for 4 cuts of its faces together."]}}